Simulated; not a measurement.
{"material": "amorphous Si₅₀La₂₁B₁₉Ge₁₀ oxide", "nominal_atomic_percent": {"B": 6.79, "Ge": 3.57, "La": 7.5, "O": 64.29, "Si": 17.86}, "how_its_cells_were_made": "The learned potential PET-MAD-S 1.6 cooled 6 melts of about 98 atoms (starting temperature 4100 to 4500 K) at 110 to 120 K/ps, with its pressure corrected to DFT's, to 45% of their starting temperature, and then to 300 K in a few ps. VASP, in r²SCAN+rVV10 without spin, then relaxed each glass's atoms and volume at 0 K. Springs kept the hot anions from pairing. So fast a quench leaves more disorder than a real glass has, and the composition may really crystallise or unmix.", "cell": "Number 2 of 6. One cell's values scatter about the glass's.", "atoms_in_the_cell": {"B": 6, "Ge": 3, "La": 8, "O": 63, "Si": 18}, "structure": {"method": "A learned potential's quench, last relaxed in r²SCAN+rVV10 by our DFT code.", "cubic_cell_side_angstrom": 11.057, "positions_angstrom": {"B": [[1.33, 9.47, 1.54], [1.0, 2.73, 2.12], [5.61, 9.66, 10.84], [10.08, 1.53, 10.74], [1.92, 9.34, 3.86], [2.03, 10.66, 6.62]], "Ge": [[10.06, 5.45, 4.55], [1.57, 8.18, 8.11], [9.53, 8.01, 8.75]], "La": [[5.78, 9.1, 4.3], [9.52, 8.82, 2.61], [4.58, 5.28, 2.78], [3.05, 1.53, 4.15], [7.95, 11.02, 8.38], [5.18, 8.31, 7.92], [10.5, 4.7, 9.42], [3.57, 5.62, 10.0]], "O": [[3.65, 1.81, 10.47], [7.48, 2.07, 5.02], [8.11, 10.54, 2.32], [5.19, 3.38, 8.93], [5.03, 0.78, 8.49], [5.31, 0.1, 3.37], [8.86, 4.85, 1.32], [3.41, 10.78, 6.8], [9.63, 9.46, 9.74], [5.42, 10.71, 0.66], [10.14, 1.86, 5.29], [10.18, 2.82, 10.44], [5.24, 3.41, 4.15], [1.78, 8.07, 4.36], [9.01, 1.0, 0.38], [4.11, 4.06, 0.72], [4.08, 8.14, 5.81], [2.55, 3.9, 3.5], [8.27, 8.72, 4.61], [0.22, 9.55, 0.71], [5.04, 1.64, 5.96], [6.72, 7.46, 6.23], [2.92, 2.2, 8.07], [8.36, 7.47, 1.34], [1.33, 0.72, 6.17], [4.55, 8.03, 2.67], [1.15, 1.68, 2.92], [6.78, 5.86, 2.77], [8.79, 8.61, 7.28], [3.08, 7.67, 8.88], [1.79, 2.85, 0.96], [1.79, 6.98, 6.77], [11.01, 0.62, 10.25], [1.41, 9.5, 6.85], [10.01, 0.41, 7.5], [10.38, 6.16, 2.96], [9.04, 1.91, 2.9], [0.01, 7.24, 8.59], [2.78, 10.26, 4.2], [8.48, 6.79, 9.43], [5.71, 6.33, 8.96], [0.35, 2.74, 7.45], [6.03, 10.33, 6.67], [6.33, 3.85, 6.6], [4.87, 8.51, 0.02], [0.02, 3.71, 2.3], [6.76, 5.73, 0.14], [0.12, 5.59, 0.33], [6.39, 9.68, 9.73], [3.09, 5.92, 4.83], [2.47, 3.64, 6.09], [0.55, 4.99, 5.16], [1.24, 9.5, 9.35], [2.59, 9.23, 1.14], [7.61, 4.54, 8.9], [0.94, 9.56, 2.84], [6.73, 1.64, 1.64], [9.34, 6.54, 5.71], [4.07, 1.66, 1.87], [8.99, 4.1, 4.47], [1.79, 4.51, 8.67], [7.47, 2.08, 8.21], [3.3, 6.65, 0.93]], "Si": [[6.07, 2.82, 5.35], [10.91, 1.37, 6.63], [4.88, 0.36, 6.92], [7.7, 6.01, 1.48], [8.25, 7.76, 5.91], [6.67, 3.44, 8.14], [8.23, 1.0, 1.83], [1.87, 3.33, 7.58], [3.82, 8.14, 1.24], [5.43, 0.7, 1.89], [2.7, 7.38, 5.51], [0.05, 10.08, 10.21], [4.21, 2.07, 9.02], [2.09, 4.62, 4.83], [3.37, 2.64, 0.77], [7.1, 5.91, 9.64], [10.45, 5.05, 1.65], [8.94, 2.47, 4.4]]}}, "density": {"method": "The volume that VASP's r²SCAN+rVV10 gave after the learned potential's quench.", "known_error": "It was 4% from the measured density (root mean square) in 45 oxide glasses and dense films.", "g_per_cm3": 3.57}, "thermal_conductivity": {"method": "Calculated by the harmonic theory of Allen and Feldman, in r²SCAN+rVV10 without spin, by our plane-wave PAW DFT code. That relaxed the cell's atoms again at its volume, to 0.003 eV/Å, and found its force constants by perturbation theory, at 500 eV and Γ. They were interpolated to 4×4×4 wavevectors, with the long-ranged forces of the Born charges. A mode's diffusivity sums its couplings to the others by the heat flux, and we gave that sum's delta function a Gaussian's standard deviation of 1.4 meV, which is four spacings of the lower half of the modes. The modes have Bose–Einstein statistics, and the structure is frozen at every temperature. Anharmonicity, the long free paths of sound waves, any electrons' heat and a film's interfaces are left out.", "known_error": "It usually reads low, and it failed its check on films. For about 55 bulk oxide glasses at room temperature, it gave a median 0.8 of the measured value, and 0.65 to 1.1 for eight in ten. About a quarter of those were measured as diffusivities, which we multiplied by our own heat capacities. For 19 oxide and nitride films the median was 0.8 too, but that range was 0.5 to 1.6, and it predicted the changes between one laboratory's films no better than assuming none. In–Zn and In–Ga–Zn oxides read 0.45 to 0.75, and no oxide of Hf or Zr could be checked. Other temperatures are nearly unchecked, and the cold values can be much lower still, as Si₃N₄'s was at 100 K.", "cautions": ["Some of these results are doubtful; see the notes after them."], "at_300_k_w_per_m_k": 0.656, "along_x_y_and_z_at_300_k_w_per_m_k": [0.713, 0.58, 0.675], "by_temperature_w_per_m_k": {"100 K": 0.371, "150 K": 0.482, "200 K": 0.558, "250 K": 0.614, "300 K": 0.656, "400 K": 0.714, "500 K": 0.751, "600 K": 0.776}, "notes_on_the_results": {"cautions": ["In this cell, some interpolated modes away from Γ are imaginary, and are left out."]}}, "dielectric_response": {"method": "Perturbation theory in r²SCAN+rVV10 by our DFT code, on a shifted 2×2×2 mesh, with the ions' part from the harmonic modes at Γ. One soft mode can dominate that part in a cell.", "known_error": "These weren't themselves checked against measurements. In 356 oxide cells both constants were a median 2% above those of a method in VASP, whose static constant erred by about 25% against measured oxides. That one was 1.6 to 1.8 times too high for five of nine films with much La or Zr, and only 0.4 to 0.6 of the four highest measured constants, those of Nb₂O₅, SrTa₂O₆, LaLuO₃ and a bismuth borate.", "electronic_dielectric_constant": 2.77, "static_dielectric_constant": 9.3, "mean_born_charges_e": {"B": 2.37, "Ge": 3.51, "La": 3.92, "O": -1.84, "Si": 3.32}}, "run_times": ["r²SCAN+rVV10 relaxation, perturbation theory with a field and Allen–Feldman sums in our DFT code (98 atoms): 477 s on 16 vCPUs (AMD EPYC)."]}